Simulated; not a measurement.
{"formula": "CuNb2O6", "space_group": "P-1", "property": "electronic permittivity and Born charges", "method": {"name": "HSE06 perturbation theory, with the ions held, on the structure from r²SCAN, in its magnetic order", "program": "dft", "known_error": "In our tests of HSE06 on 15 magnetic insulators, beside four in which it gave no value or didn't finish, the electronic permittivity was typically 6% from the measured one, and no crystal's mean error was much over 10%, except in two compounds of Eu, whose values were 20 and 51% too high."}, "notes": ["The indices and the reflectance, at normal incidence, hold well below the gap and above the vibrations, and the polarisability is by Clausius and Mossotti's relation. A single permittivity is a mean over directions, and the single index and the reflectance follow from the mean electronic permittivity. The principal indices are listed lowest first, and the birefringence is their spread.", "Tensors have x along a and y in the plane of a and b, and a Born tensor is that of the atom at its site's listed position, with a row for each direction of the field. An element's sites are numbered in the structure's order.", "The structure's stability wasn't tested in HSE06.", "The remaining notes are on the crystal's structure and ground state.", "r²SCAN can choose the wrong magnetic order, or give one to a crystal that really has none."], "caution": "The crystal's structure or ground state is in some doubt; see the notes after the results.", "values": {"electronic_permittivity": 4.45, "refractive_index": 2.11, "principal_refractive_indices": [1.993, 2.08, 2.249], "birefringence": 0.256, "reflectance_below_the_gap": 0.127, "electronic_polarisability_Å3_per_formula_unit": 14.3, "electronic_permittivity_tensor": [[4.35, 0.25, -0.3], [0.25, 4.79, -0.26], [-0.3, -0.26, 4.22]], "born_charges_e": [{"site": "Cu", "mean": 2.37, "tensor": [[1.9, 0.49, -0.15], [0.73, 2.48, 0.67], [-0.47, -0.23, 2.72]]}, {"site": "Nb", "mean": 5.89, "tensor": [[6.41, 0.16, -0.53], [0.06, 6.47, -1.06], [-0.36, -0.37, 4.8]]}, {"site": "O1", "mean": -2.3, "tensor": [[-0.98, -0.13, -0.02], [0.04, -3.83, -0.11], [-0.09, -0.13, -2.08]]}, {"site": "O2", "mean": -2.04, "tensor": [[-1.42, -0.41, 0.44], [-0.5, -2.03, 1.38], [0.49, 1.31, -2.68]]}, {"site": "O3", "mean": -2.74, "tensor": [[-4.97, 0.14, 0.18], [0.04, -1.85, -0.54], [0.2, -0.69, -1.41]]}]}, "structure": {"cell": {"a": 3.849, "b": 5.148, "c": 6.534, "alpha": 66.04, "beta": 85.95, "gamma": 71.2}, "sites": [["Cu", "1a", 0, 0, 0], ["Nb", "2i", 0.1712, 0.636, 0.6416], ["O", "2i", 0.0152, 0.9746, 0.7085], ["O", "2i", 0.2442, 0.3052, 0.8974], ["O", "2i", 0.3134, 0.3937, 0.4263]], "relaxed_in": "r²SCAN", "starting_structure": "a calculated one from the Open Quantum Materials Database"}, "ground_state": {"method": "r²SCAN", "program": "dft", "energy_above_hull_meV_per_atom": 31, "magnetic_order": "antiferromagnetic"}, "notes_on_the_results": {"notes": ["The remaining notes are on the crystal's structure and ground state.", "Another structure of this formula, a measured one (COD 1006090) in space group P2_1/c, lies 29 meV per atom below the crystal.", "A non-collinear magnetic order, of which none was calculated, is likely to be lower.", "Without a U, the gap in r²SCAN of a compound with moments on an open d shell can be several times too narrow."]}, "run_times": {"this_property": ["HSE06 single point (18 atoms, 24 k-points, spin-polarised): 25 s on 16 vCPUs (AMD EPYC).", "HSE06 DFPT permittivity and Born charges with their ground state (18 atoms, 24 k-points, further k-points of its own for the field's response, spin-polarised): 3.5 min on 32 vCPUs (AMD EPYC).", "Together these used 2.0 vCPU-hours."]}}